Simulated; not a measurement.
{"formula": "Rb2MgSn", "space_group": "Cmcm", "property": "effective masses", "method": {"name": "r²SCAN without spin–orbit coupling or phonons, as the bare bands' conductivity masses, averaged over each edge's carriers at 300 K", "program": "The DFT code and BoltzTraP2 26.3.1", "known_error": "In our tests against HSE06 with spin–orbit coupling, r²SCAN's mean masses were 8% off for the electrons of 12 semiconductors and 13% off for the holes of nine, which were mostly too light."}, "notes": ["A carrier's mass is the harmonic mean over directions.", "The distance to the next band is the least at one k-point, among the states within 0.1 eV of the edge.", "Coordinates of k are in the reciprocal axes of the conventional cell."], "caution": "The crystal's structure or ground state is in some doubt; see the notes after the results.", "structure": {"cell": {"a": 11.533, "b": 8.977, "c": 6.695}, "sites": [["Rb", "8g", 0.1693, 0.3641, 0.25], ["Mg", "4a", 0, 0, 0], ["Sn", "4c", 0, 0.7519, 0.25]], "relaxed_in": "r²SCAN", "starting_structure": "a calculated one from the Open Quantum Materials Database"}, "values": {"electron_mass_mₑ": 0.29, "electron_masses_by_direction_mₑ": {"along c": 0.19, "along a": 0.29, "along b": 0.63}, "electron_density_of_states_mass_mₑ": 0.29, "effective_density_of_conduction_states_at_300_K_per_cm3": 3.9e+18, "conduction_bottom_at": "Γ", "distance_to_the_next_conduction_band_eV": 0.0, "hole_mass_mₑ": 1.4, "hole_masses_by_direction_mₑ": {"along a": 0.8, "along c": 1.6, "along b": 4.0}, "hole_density_of_states_mass_mₑ": 1.8, "effective_density_of_valence_states_at_300_K_per_cm3": 5.8e+19, "valence_top_at": "zone-boundary point k = (1, 0, 0)", "distance_to_the_next_valence_band_eV": 0.21}, "ground_state": {"method": "r²SCAN", "program": "dft", "energy_above_hull_meV_per_atom": 0, "magnetic_order": "none"}, "notes_on_the_results": {"notes": ["The remaining notes are on the crystal's structure and ground state.", "In r²SCAN, a gap as narrow as this crystal's is often half the real one, or less."]}, "run_times": {"this_property": ["r²SCAN single point with band energies (8 atoms, 72 k-points, bands at 32 k-points): 12 s on 4 vCPUs (AMD EPYC).", "r²SCAN single point with band energies, 5 runs (8 atoms, 72 k-points): from 8 s (bands at 264 k-points) to 15 s (bands at 320 k-points) on 16 vCPUs (AMD EPYC), summing to 58 s.", "BoltzTraP2, band interpolation and Boltzmann transport (8 atoms, 6 bands, 537 irreducible k-points): 12 s on 4 vCPUs (Intel Xeon).", "Together these used 17 vCPU-minutes."]}}